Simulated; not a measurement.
{"formula": "LaNi4B", "space_group": "P6/mmm", "property": "relaxed structure and formation energy", "method": {"name": "r²SCAN", "program": "dft", "known_error": "On alloys and other crystals with few anions or none in our tests, it missed measured formation enthalpies by 0.05 eV per atom and volumes by 1.5% on average. Its competing phases and elements may have used one too. Put on one zero, their energies agreed within 0.13 meV per atom in nine of ten, but about one magnetic run in fifty ended in another state."}, "notes": ["A learned potential took the relaxation's first steps, and DFT finished it. No distortion of lower symmetry was looked for, except any that an order of spins or orbitals brings, so the crystal may be unstable against one.", "The hull is built from a list of measured and predicted phases of these elements, in the same method. Most of those were relaxed by a learned potential and then loosely by DFT, which in a few left the potential's cell as it was.", "In our tests the cohesive energies of 22 transition metals missed by 0.4 eV per atom on average, and a compound carries its elements' errors in proportion.", "The states at the Fermi level are averaged over about 0.1 eV.", "A label such as La1 counts that element's sites, in the structure's order.", "The formation energy is relative to double hcp La, ferromagnetic fcc Ni and α-rhombohedral B."], "values": {"formation_energy_eV_per_atom": -0.379, "energy_above_hull_meV_per_atom": 0, "cohesive_energy_eV_per_atom": 5.17, "band_gap_eV": 0.0, "states_at_fermi_level_per_eV_per_atom": 0.4, "unenhanced_sommerfeld_coefficient_mJ_per_K2_per_mol_of_atoms": 0.95, "density_g_per_cm3": 8.26, "volume_Å3_per_atom": 12.88, "magnetic_order": "none", "dimensions_of_bonding": 3, "is_polar": false, "nearest_neighbours_Å": {"Ni–B": 2.04, "Ni–Ni": 2.51, "La–Ni": 2.91}, "neighbours": {"La1": "18 Ni (6 at 2.93 and 12 at 3.26 Å) and 2 La at 3.47 Å", "La2": "12 Ni at 2.91 Å, 6 B at 2.93 Å and 2 La at 3.47 Å", "Ni1": "9 Ni (6 at 2.51 and 3 at 2.93 Å) and 3 La at 2.93 Å", "Ni2": "2 B at 2.04 Å (92° apart), 6 Ni (2 at 2.51 and 4 at 2.54 Å) and 4 La (2 at 2.91 and 2 at 3.26 Å) [1 more Ni at 2.85 Å]", "B": "6 Ni at 2.04 Å and 3 La at 2.93 Å [BNi₆La₃ tricapped trigonal prism]"}, "lowest_mixture_of_other_formulas": [{"formula": "LaNi3B", "space_group": "Imma", "share_of_atoms": 0.57, "formation_energy_eV_per_atom": -0.433, "structure_is_from": "the Materials Project"}, {"formula": "LaNi5", "space_group": "P6/mmm", "share_of_atoms": 0.263, "formation_energy_eV_per_atom": -0.235, "structure_is_from": "the Materials Project"}, {"formula": "LaNi12B6", "space_group": "Cmc2_1", "share_of_atoms": 0.167, "formation_energy_eV_per_atom": -0.407, "structure_is_from": "the Materials Project"}], "energy_above_that_mixture_meV_per_atom": -2}, "measured": ["Measurements find no magnetic order, by magnetic susceptibility and magnetisation (Hong et al., IEEE Transactions on Magnetics, 1994).", "Measured: volume 13.90 Å³/atom (diffraction)."], "structure": {"cell": {"a": 5.074, "c": 6.931}, "sites": [["La", "1a", 0, 0, 0], ["La", "1b", 0, 0, 0.5], ["Ni", "2c", "1/3", "2/3", 0], ["Ni", "6i", 0.5, 0, 0.2946], ["B", "2d", "1/3", "2/3", 0.5]], "relaxed_in": "r²SCAN", "before_relaxation": {"source": "a calculated one from the Materials Project", "space_group": "P6/mmm", "cell": {"a": 5.075, "c": 6.93}, "sites": [["La", "1a", 0, 0, 0], ["La", "1b", 0, 0, 0.5], ["Ni", "2c", "1/3", "2/3", 0], ["Ni", "6i", 0.5, 0, 0.2941], ["B", "2d", "1/3", "2/3", 0.5]]}}, "notes_on_the_results": {"notes": ["Another structure of this formula, one built by analogy with a form of NdNi₄B, in space group Imma, lies 4 meV per atom below the crystal, which counts as a tie, and has nearly the same volume.", "The relaxed crystal is itself among the listed phases, one from the Materials Project, and the Materials Project or the COD lists a sample in its space group.", "No lower state came from starting with parallel or opposed spins."]}, "run_times": {"relaxation_and_ground_state": ["r²SCAN single point, 10 runs (12 atoms): from 8 s (294 k-points, light settings) to 20 s (245 k-points, spin-polarised, light settings) on 4 vCPUs (AMD EPYC), summing to 2.1 min.", "r²SCAN single point, 4 runs (24 atoms, spin-polarised, light settings): from 13 s (147 k-points) to 20 s (120 k-points) on 16 vCPUs (AMD EPYC), summing to 69 s.", "r²SCAN relaxation (12 atoms, 384 k-points, 7 steps): 11 s on 16 vCPUs (AMD EPYC).", "r²SCAN single point with band energies (12 atoms, 384 k-points, bands at 146 k-points): 9 s on 16 vCPUs (AMD EPYC).", "Together these used 32 vCPU-minutes."]}}